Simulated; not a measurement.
{"step": "CH3C(CH2)C(CH2)CH2* + O* → CH3C(CH)C(CH2)CH2* + OH*", "face": "Ru(10-15)", "about": "Part of a network of reactions for the thermal atomic layer deposition of Ru on itself. The slab was cut from the crystal at rev-vdW-DF2's lattice (a = 2.711, c = 4.276 Å), and is 7.2 Å thick, with its lowest 50% of atoms held. It has narrow (0001) terraces, between steps of both close-packed sorts. In rev-vdW-DF2's tests of this slab with Cl, CO and an adatom, a finer k-mesh than the energies' moved an energy of adsorption by up to 0.01 eV (0.6%), a wider cell (where the site was the same) by 0.01 eV (0.6%), and more held layers by 0.13 eV (7.0%), where the percentages are of those energies' mean size.", "method": "Plane-wave PAW DFT in our DFT code. rev-vdW-DF2 made the structures and vibrations, from starts that learned potentials proposed, and r²SCAN+rVV10, optB88-vdW and RPBE are single points on those structures. optB88-vdW is close kin to rev-vdW-DF2, so their agreement shows little, and RPBE has no dispersion, so it binds large fragments too weakly. A star marks what is adsorbed. Each fragment is alone in its cell on a clean face, where a film that grows is crowded and rough. Energies are electronic, with no zero-point energy unless they say so. The slab is Ru80, with its lowest 40 atoms held, in a cell of 1.35 nm² by 25 Å, with a dipole correction. Its k-mesh is 2×2 shifted for structures and 3×3 for energies, which are extrapolated from a Gaussian smearing of 0.2 eV. Each energy had a search for lower electronic states. rev-vdW-DF2's also tested for a magnet, and the other methods have spin only where it found one. Wavenumbers are with the slab held still, so by the reduced mass the stretch of a bond to one of its atoms is too low, by up to about half where that atom is much the lighter. Reactants and products are each at their lowest found, and apart, from runs that aren't among those timed here. Atoms count as bonded within 1.22 times the sum of their covalent radii plus 0.1 Å, and hollows of different stacking aren't told apart.", "search": "The learned potential PET-MAD began 18 scans and 40 guesses with the bonds half made, and refined the lowest, which it also tried at 24 other places. Another learned potential climbed from 32 copies of the lowest tops. DFT tried 2 of the lowest paths, and a lower one may exist. Moves between sites and conformers are taken to be faster than the step. One calculator jumped between all these structures, which is the likely cause of any warning on its trajectory's energy.", "known_errors": ["Against 15 barriers of small molecules on Ru, Rh, Ir and NiAl, derived from measurements (three are those of functionals that match molecular beams, one of them RPBE), the mean absolute error was 0.41 eV (46% of the mean size) in rev-vdW-DF2, 0.50 (55%) in r²SCAN+rVV10, 0.35 (39%) in optB88-vdW and 0.16 (18%) in RPBE. On average rev-vdW-DF2 put the 7 from the gas 0.56 eV (77%) too low, the 5 splittings on the surface 0.29 eV (31%) too low and the 3 recombinations 0.28 eV (22%) too high. In rev-vdW-DF2, 29 differences between them of over 0.2 eV (0.87 on average) were 58% off, and 86% had the right sign. So rev-vdW-DF2 missed our pass mark (0.2 eV and 25%, with differences under 50% off and 85% right in sign). RPBE met it. Trends between faces are barely tested. No measured case had a halogen, a precursor or a large ligand, or was on Mo or a silicide.", "A random 162 steps were searched again on PET-MAD alone, about three times as hard and from another seed. In rev-vdW-DF2 its top was over 0.1 eV lower (about 14% of a typical barrier) in 24, and that much higher in 11. Only 10 of the lower ones were converged saddles that lead to the products, and those were at most 0.5 eV lower.", "As a test of the program alone, VASP made r²SCAN+rVV10 single points on the same structures for 1099 steps of smaller fragments without spin. Its barriers differed from our DFT code's by a mean 0.004 eV (0.6% of their mean size), and by at most 0.03."], "outcome": "The top is a saddle that was converged on DFT's forces, with a negative curvature along its mode. DFT relaxations from its two sides gave the structures before and after it. Those could stop at 0.05 eV/Å, so either may be a shelf and no true minimum.", "top_above_the_reactants_eV": {"rev-vdW-DF2": 1.76, "r²SCAN+rVV10": 1.91, "optB88-vdW": 1.81, "RPBE": 1.88, "range": "0.15 eV, 8% of their mean size (0.15 eV without RPBE)"}, "reaction_energy_eV": {"rev-vdW-DF2": 0.24, "r²SCAN+rVV10": 0.27, "optB88-vdW": 0.3, "RPBE": 0.27, "range": "0.06 eV, 22% of their mean size (0.06 eV without RPBE)", "signs": "agree"}, "rates": {"about": "By transition-state theory, at kT/h over the highest in free energy of the top and the two sides, with no tunnelling, diffusion or count of equivalent paths. Where two fragments meet, a constant is per site, and is to be multiplied by both coverages. The adsorbate's atoms vibrate harmonically on a rigid slab, with imaginary modes and those under 50 cm⁻¹ raised to that, which understates the entropy of what is loosely bound.", "°C": [200, 300, 400], "forward": {"rev-vdW-DF2_zero_point_change_to_the_top_eV": -0.15, "rev-vdW-DF2_prefactor_over_the_top_at_300_°C_per_s": "7.9e+12", "log10_rate_constant_per_s": {"rev-vdW-DF2": [-4.4, -1.3, 0.8], "r²SCAN+rVV10": [-6.0, -2.7, -0.3], "optB88-vdW": [-4.9, -1.7, 0.5], "RPBE": [-5.7, -2.4, -0.1], "range": [1.6, 1.4, 1.1], "range_without_RPBE": [1.6, 1.4, 1.1]}}, "backward": {"rev-vdW-DF2_zero_point_change_to_the_top_eV": -0.11, "rev-vdW-DF2_prefactor_over_the_top_at_300_°C_per_s": "4.5e+12", "log10_rate_constant_per_s": {"rev-vdW-DF2": [-2.4, 0.2, 2.1], "r²SCAN+rVV10": [-3.7, -0.8, 1.2], "optB88-vdW": [-2.3, 0.3, 2.2], "RPBE": [-3.3, -0.5, 1.5], "range": [1.4, 1.1, 1.0], "range_without_RPBE": [1.4, 1.1, 1.0]}}}, "in_rev-vdW-DF2": {"apart": {"CH3C(CH2)C(CH2)CH2*": "C to 1 Ru (×4); C to 2 Ru", "O*": "O to 2 Ru", "CH3C(CH)C(CH2)CH2*": "C to 3 Ru; C to 1 Ru (×3)", "OH*": "O to 2 Ru"}, "along_the_path": {"before": {"eV_against_the_top_on_the_structures_mesh": -1.43, "parting_C9–H10_Å": 1.1, "forming_H10–O16_Å": 2.54, "bonded": "C to 1 Ru (×4); O to 2 Ru"}, "top": {"eV_against_the_top_on_the_structures_mesh": 0.0, "parting_C9–H10_Å": 1.54, "forming_H10–O16_Å": 1.28, "bonded": "C to 1 Ru (×3); C to 2 Ru; H to 1 Ru; O to 2 Ru"}, "after": {"eV_against_the_top_on_the_structures_mesh": -1.07, "parting_C9–H10_Å": 3.04, "forming_H10–O16_Å": 0.97, "bonded": "C to 1 Ru (×3); C to 2 Ru; O to 2 Ru"}}, "at_the_top": {"bonds_to_the_slab_Å": {"C1–Ru(s)": [2.17], "C5–Ru(s)": [2.19], "C8–Ru(s)": [2.16], "C9–Ru(s)": [2.13, 2.17], "H10–Ru(s)": [1.85], "O16–Ru(s)": [1.96, 2.06]}, "own_bonds_Å": {"C1–C4": 1.44, "C4–C5": 1.46, "C4–C8": 1.47, "C8–C9": 1.45, "C8–C12": 1.51}, "bader_charge_e": -1.19, "bader_charges_e": {"C1": -0.15, "C4": -0.06, "C5": -0.16, "C8": -0.09, "C9": -0.41, "C12": 0.04, "O16": -0.92}, "work_function_eV": {"clean": 4.87, "with_it": 4.52}, "d_band_centre_of_the_bonded_atoms_when_clean_eV": -1.43, "largest_move_of_a_slab_atom_Å": 0.11, "wavenumbers_cm-1": "1642i 84 119 127 142 168 218 306 327 337 354 385 406 456 485 526 550 611 655 703 707 727 870 896 923 940 976 988 1003 1092 1178 1232 1291 1322 1355 1409 1415 1430 1435 1494 2917 2972 2982 2984 2988 3022 3064 3065", "structure_Å": "C1 0.00 0.00 1.33; H2 1.07 0.22 1.35; H3 -0.26 -0.93 1.85; C4 -0.87 1.13 1.56; C5 -0.35 2.48 1.39; H6 -0.85 3.27 1.95; H7 0.74 2.57 1.43; C8 -2.25 0.92 2.04; C9 -2.97 -0.29 1.71; H10 -2.55 -1.76 1.86; H11 -3.94 -0.40 2.23; C12 -2.79 1.84 3.11; H13 -2.27 1.67 4.07; H14 -3.86 1.65 3.27; H15 -2.68 2.90 2.86; O16 -2.64 -2.99 1.51; Ru(s) -0.67 -0.03 -0.73; Ru(s) -0.95 2.69 -0.71; Ru(s) -3.03 1.10 0.04; Ru(s) -2.71 -1.56 0.02; Ru(s) -2.33 -4.31 0.10"}}, "run_times": ["a search for a fragment's poses with the learned potential PET-MAD (95 atoms): 574 s on 16 vCPUs (AMD EPYC).", "a search for a step's saddles with the learned potential PET-MAD (96 atoms): 4,441 s on 16 vCPUs (Intel Xeon).", "rev-vdW-DF2 search for a saddle and its ends in our DFT code, with the learned potential PET-MAD choosing the steps (96 atoms): 948 s on 16 vCPUs (AMD EPYC).", "rev-vdW-DF2 relaxation of a slab in our DFT code (80 atoms): 45 s on 16 vCPUs (AMD EPYC).", "rev-vdW-DF2 single point on a slab in our DFT code, with a search for lower electronic states, 3 runs (80 to 96 atoms): 31 to 1,002 s each on 16 vCPUs (AMD EPYC, Intel Xeon).", "r²SCAN+rVV10 single point on a slab in our DFT code, with a search for lower electronic states, 2 runs (80 to 96 atoms): 170 to 309 s each on 16 vCPUs (AMD EPYC).", "optB88-vdW single point on a slab in our DFT code, with a search for lower electronic states, 2 runs (80 to 96 atoms): 45 to 123 s each on 16 vCPUs (AMD EPYC, Intel Xeon).", "RPBE single point on a slab in our DFT code, with a search for lower electronic states, 2 runs (80 to 96 atoms): 39 to 97 s each on 16 vCPUs (AMD EPYC, Intel Xeon).", "searches for saddles and their ends with a learned potential, and not DFT (96 atoms): 18 s on one shared H100.", "rev-vdW-DF2 force constants of an adsorbate by finite differences in our DFT code, 3 runs (96 atoms): 816 to 1,531 s each on 16 vCPUs (AMD EPYC, Intel Xeon)."]}